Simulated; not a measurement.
{"formula": "Nb6MoMn", "space_group": "I4/mmm", "property": "surface energy and work function", "of": {"face": "(1 0 1)", "terminations": ["half a plane of Nb, with Mn at 0.53 Å beneath it as cut", "half a plane of Nb, with Nb at 0.54 Å, Nb at 1.11 Å and Mo at 1.64 Å beneath it as cut"]}, "method": {"name": "r²SCAN on a slab", "program": "dft", "known_error": "In our r²SCAN tests on four faces of Fe and Ni, work functions were 0.25 to 1.0 eV too low, and Fe's mean surface energy matched measurement; other magnets' are untested."}, "notes": ["The slab was started in the crystal's magnetic order, and no other was tried at the face.", "The surface stress is rough: in our test on one face of a metal, it went from 0.8 to 1.9 N/m with the mesh and the thickness.", "The moments are sizes, for each element's outermost atoms, however deep those lie. Each is within a sphere whose radius is about 0.4 of its atom's shortest bond, so a change in that bond at the face changes the value by that alone.", "The cut leaves half of one plane on each side, and a face that ends in a whole plane can have very different values.", "The cut breaks 38.1 Nb–Nb (2.82 to 3.32 Å), 12.7 Nb–Mn (2.78 to 3.20 Å), 6.3 Mo–Mn (3.25 Å) and 6.3 Nb–Mo (2.78 Å) bonds per nm², for the two new faces together.", "The slab's two sides differ, so its energy and stress are their means, and any pair of numbers is in the order of the terminations.", "The slab is bare and stoichiometric. A learned potential (PET-OMat) chose its cut and starting positions, from which r²SCAN relaxed it, with its middle held. A reconstruction may have been missed, and no other thickness was tried.", "The remaining notes are on the crystal's structure and ground state.", "r²SCAN can give a metal moments that are too large, or that the real one lacks, and can choose the wrong order."], "caution": "The crystal's structure or ground state is in some doubt; see the notes after the results.", "values": {"mean_surface_energy_J_per_m2": 2.53, "work_function_eV": [3.94, 3.89], "mean_tensile_surface_stress_averaged_over_directions_N_per_m": 2.1, "outer_atoms_move_out_from_slab_middle_A": [{"Nb": -0.32}, {"Nb": -0.29}], "moment_within_spheres_of_topmost_atoms_μB": [{"Mn": {"least": 3.41, "greatest": 3.98}}, {"Mn": 2.95}], "their_moment_within_spheres_in_the_crystal_μB": [{"Mn": 2.93}, {"Mn": 2.93}]}, "structure": {"cell": {"a": 4.591, "c": 12.932}, "sites": [["Nb", "4e", 0, 0, 0.2524], ["Nb", "8g", 0, 0.5, 0.1216], ["Mo", "2a", 0, 0, 0], ["Mn", "2b", 0, 0, 0.5]], "relaxed_in": "r²SCAN", "starting_structure": "a calculated one from the Alexandria database", "slab": {"atoms": 96, "thickness_A": 13.0, "surface_cell": {"a": 9.18, "b": 14.47, "gamma": 108.5}}}, "ground_state": {"method": "r²SCAN", "program": "dft", "energy_above_hull_meV_per_atom": 45, "magnetic_order": "antiferromagnetic"}, "notes_on_the_results": {"notes": ["Another cut of this face gives 2.59 J/m², as the mean of its two sides.", "Another cut of this face gives 2.48 J/m².", "The remaining notes are on the crystal's structure and ground state.", "Against the structure on which the magnetic orders were first compared, the lowest one's relaxation strains the crystal by up to 1.3%."]}, "run_times": {"this_property": ["The learned potential PET-OMat, first guess at the structure, which DFT may not use (16 atoms): 7 s on 4 vCPUs (Intel Xeon).", "The learned potential PET-OMat, screening and relaxations of candidate slabs, 3 runs (at most 96 atoms): from 64 s (1 face) to 2.4 min (13 faces) on 16 vCPUs, summing to 5.1 min.", "r²SCAN relaxation in a fixed cell, 4 runs (spin-polarised, cell with vacuum): from 4.7 min (32 atoms, 36 k-points, 5 steps) to 19 min (96 atoms, 12 k-points, 6 steps) on 16 vCPUs (Intel Xeon), summing to 41 min.", "r²SCAN relaxation in a fixed cell (96 atoms, 12 k-points, spin-polarised, cell with vacuum, 6 steps): 18 min on 32 vCPUs (Intel Xeon).", "r²SCAN single point, 9 runs (spin-polarised): from 2.8 min (16 atoms, 891 k-points) to 24 min (96 atoms, 24 k-points, cell with vacuum) on 16 vCPUs (Intel Xeon), summing to 80 min.", "Together these used 43 vCPU-hours.", "These runs were for 5 cuts of its faces together."]}}